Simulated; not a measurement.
{"formula": "Sr6Ga2Bi", "space_group": "Immm", "property": "electric field gradients and quadrupole couplings", "method": {"name": "r²SCAN", "program": "dft", "known_error": "In our tests on 74 crystals, none a known magnet or with a U, 83 quadrupole couplings lay typically 10% from the measured ones, but small ones can be far off, and in four salts with nearly degenerate d orbitals Fe's Mössbauer splittings were mostly 1.6 to 3 times too large."}, "notes": ["The gradients are for atoms at rest. Vzz is the tensor's principal value of largest size. A coupling is the size of eQVzz/h, for the isotope's tabulated quadrupole moment Q (Stone, IAEA, INDC(NDS)-0833, 2021, and for Bi arXiv:2503.19488). A site's number counts its element's sites in the structure's order. The gradients are calculated with harder PAW data than usual, which can change the gradients at elements other than Bi by about a tenth.", "Spin–orbit coupling is left out, which can move the gradients at and beside Bi. In our tests it moved some heavy elements' by next to nothing, and Bi's in Bi₂Se₃ by over half.", "The gradients are those of the magnetic state, whose order, uneven filling of the orbitals or slight distortion can give a site a gradient or an asymmetry that the structure's symmetry forbids. Where it makes a site's atoms differ, the largest is given. An NQR line leaves out the hyperfine field of that order, which would split it."], "caution": "Some of these results are doubtful; see the notes after them.", "values": {"sites": {"Sr1": {"Vzz_1e21_V_per_m2": 4.04, "asymmetry": 0.8, "isotope": "87Sr", "quadrupole_coupling_size_MHz": 29.8, "highest_NQR_line_MHz": 4.69}, "Sr2": {"Vzz_1e21_V_per_m2": 2.34, "asymmetry": 0.44, "isotope": "87Sr", "quadrupole_coupling_size_MHz": 17.3, "highest_NQR_line_MHz": 2.83}, "Sr3": {"Vzz_1e21_V_per_m2": -8.5, "asymmetry": 0.15, "isotope": "87Sr", "quadrupole_coupling_size_MHz": 62.7, "highest_NQR_line_MHz": 10.4}, "Ga1": {"Vzz_1e21_V_per_m2": 10.6, "asymmetry": 0.06, "isotope": "69Ga", "quadrupole_coupling_size_MHz": 43.8, "highest_NQR_line_MHz": 21.9}, "Ga2": {"Vzz_1e21_V_per_m2": -7.04, "asymmetry": 0.27, "isotope": "69Ga", "quadrupole_coupling_size_MHz": 29.1, "highest_NQR_line_MHz": 14.7}, "Bi1": {"Vzz_1e21_V_per_m2": 7.87, "asymmetry": 0.41, "Vzz_axis": "along b", "isotope": "209Bi", "quadrupole_coupling_size_MHz": 80.3, "highest_NQR_line_MHz": 13.2}, "Bi2": {"Vzz_1e21_V_per_m2": 10.8, "asymmetry": 0.52, "Vzz_axis": "along c", "isotope": "209Bi", "quadrupole_coupling_size_MHz": 110, "highest_NQR_line_MHz": 17.9}}}, "structure": {"cell": {"a": 10.54, "b": 11.092, "c": 11.824}, "sites": [["Sr", "8l", 0, 0.2996, 0.2364], ["Sr", "8m", 0.1857, 0, 0.1665], ["Sr", "8n", 0.275, 0.3186, 0], ["Ga", "4g", 0, 0.1518, 0], ["Ga", "4i", 0, 0, 0.3925], ["Bi", "2b", 0, 0.5, 0.5], ["Bi", "2d", 0.5, 0, 0.5]], "relaxed_in": "r²SCAN", "starting_structure": "a calculated one from the Alexandria database"}, "ground_state": {"method": "r²SCAN", "program": "dft", "energy_above_hull_meV_per_atom": 62, "magnetic_order": "ferromagnetic", "kind_of_order_is_decided_in_this_method": false}, "notes_on_the_results": {"notes": ["At Bi2, a coarser mesh of k-points changes the gradient by 24%.", "By Löwdin's projections, Bi1's p orbital along the axis of Vzz holds 1.30 electrons, and the two across it 1.32 each on average; Bi2's p orbital along the axis of Vzz holds 1.28 electrons, and the two across it 1.26 each on average. These counts move charge from anions to cations, so they compare only between sites with like neighbours, and to about 0.03 electron. In our tests an imbalance of under 0.2 electron followed the gradient poorly.", "At Sr1, Sr2, Sr3, Ga1 and Ga2, a coarser mesh of k-points may change the gradient by up to a quarter, or by 0.04 × 10²¹ V/m² where it is small.", "Where the asymmetry is near 1, Vzz's sign and axis say little.", "The remaining notes are on the crystal's structure and ground state.", "The magnetic order is undecided, since the lowest states are too close to rank with confidence. DFT often gives a metal weak moments that the real one lacks, so this one's may not be real."]}, "run_times": {"this_property": ["r²SCAN single point with electric field gradients, 2 runs (18 atoms, spin-polarised, 800 eV cutoff): 4.9 min (5×5×5 k-mesh) and 9.8 min (288 k-points) on 16 vCPUs.", "r²SCAN single point (18 atoms, 5×5×5 k-mesh, spin-polarised): 3.3 min on 16 vCPUs (Intel Xeon).", "Together these used 4.8 vCPU-hours."]}}